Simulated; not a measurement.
{"formula": "TlInP2Se6", "space_group": "P-1", "property": "relaxed structure and ground state", "method": {"name": "r²SCAN", "program": "VASP 6.6.1", "in_general": "The crystal is relaxed with density functional theory in VASP, a plane-wave PAW code, using r²SCAN, a meta-GGA functional, with spin. DFT starts from a learned potential's guess (PET-MAD or PET-OMat) where that lies near the starting structure, and from the starting structure too where the guess goes far. A few collinear magnetic orders are tried wherever a moment survives, and the relaxation keeps the starting symmetry unless such an order lowers it. All this is at 0 K, for perfectly ordered crystals, without zero-point energy, spin–orbit coupling, a Hubbard U or long-range dispersion forces. VASP gives the energies, forces and stresses, and our own optimiser moves the atoms and the cell, with the stress corrected for the finite cutoff.", "caveats": ["Spin–orbit coupling, which is left out, may narrow this gap. In our tests on 202 insulators with thallium, pooled over methods from PBE and r²SCAN to hybrids and G₀W₀, it took 0.15 eV off the gap in the median, and up to 1.0."]}, "values": {"volume_Å3_per_atom": 28.23, "density_g_per_cm3": 5.03, "formation_energy_eV_per_atom": -0.38, "cohesive_energy_eV_per_atom": 3.03, "band_gap_eV": 1.82, "least_direct_gap_eV": 1.94, "magnetic_order": "none"}, "structure": {"cell": {"a": 6.531, "b": 7.842, "c": 12.257, "alpha": 101.49, "beta": 93.66, "gamma": 111.82}, "sites": [["Tl", "2i", 0.1766, 0.3148, 0.0376], ["In", "2i", 0.2921, 0.0697, 0.5909], ["P", "2i", 0.0797, 0.6678, 0.2938], ["P", "2i", 0.1994, 0.9491, 0.246], ["Se", "2i", 0.0424, 0.2736, 0.5407], ["Se", "2i", 0.0925, 0.978, 0.7712], ["Se", "2i", 0.1811, 0.5384, 0.8336], ["Se", "2i", 0.3265, 0.9203, 0.0901], ["Se", "2i", 0.369, 0.5927, 0.3125], ["Se", "2i", 0.463, 0.1494, 0.3897]], "relaxed_in": "r²SCAN", "starting_structure": "a measured one from the Crystallography Open Database", "before_relaxation": {"space_group": "P-1", "cell": {"a": 6.431, "b": 7.5, "c": 12.124, "alpha": 100.55, "beta": 93.74, "gamma": 113.45}, "sites": [["Tl", "2i", 0.1888, 0.3281, 0.0387], ["In", "2i", 0.2938, 0.0696, 0.5937], ["P", "2i", 0.066, 0.6531, 0.2967], ["P", "2i", 0.1999, 0.946, 0.2467], ["Se", "2i", 0.0563, 0.285, 0.5373], ["Se", "2i", 0.0946, 0.9807, 0.7765], ["Se", "2i", 0.2043, 0.5604, 0.8306], ["Se", "2i", 0.329, 0.9095, 0.0897], ["Se", "2i", 0.3573, 0.5744, 0.3171], ["Se", "2i", 0.4689, 0.1586, 0.39]]}}, "measured": ["Measured at 175 K: a = 6.431 Å, b = 7.500 Å, c = 12.124 Å, α = 100.55°, β = 93.74° and γ = 113.45° (McGuire et al., Chemistry of Materials, 2005; COD 4000513). The relaxed volume is 8.3% larger. In the measured cell, the relaxed fractional coordinates put every atom within 0.19 Å of its measured place."], "notes_on_the_results": {"notes": ["Relaxed TlInP₂Se₆: space group P-1, 20 atoms in the primitive cell, 28.23 Å³ per atom, 5.03 g/cm³", "Neighbours: Tl has 7 Se at 3.22 to 3.73 Å [1 more Se at 4.03 Å]. In has 6 Se at 2.72 to 2.86 Å [InSe₆ octahedron, angles 82 to 102°]. P1 and P2 have 3 Se at 2.13 to 2.25 Å and 1 P at 2.26 Å. Se1 and Se6 have 1 P at 2.24 to 2.25 Å and 2 In at 2.78 to 2.86 Å. Se2 has 1 P at 2.19 Å, 1 In at 2.72 Å (P–Se–In 103°) and 2 Tl at 3.63 and 3.68 Å. Se3 has 1 P at 2.14 Å and 2 Tl at 3.32 Å. Se4 has 1 P at 2.13 Å and 2 Tl at 3.22 and 3.73 Å. Se5 has 1 P at 2.19 Å, 1 In at 2.72 Å (P–Se–In 103°) and 1 Tl at 3.49 Å. The shortest Tl–P distance is 3.83 Å and In–In 3.94 Å.", "DFT ends in this structure both from the starting structure and from a learned potential's guess.", "Formation energy: −0.380 eV per atom, from hcp Tl (space group P6_3/mmc), tetragonal In (space group I4/mmm), black P (space group Cmce; measured enthalpies usually start from red P or else from white P, which lies higher) and trigonal Se (space group P3_121).", "Magnetism: no moments survive from a start with parallel spins.", "Band gap (r²SCAN): 1.82 eV, indirect, from a point near k = (0.41, −0.34, 0.5) to a point near k = (0, 0.07, −0.33). The least direct gap is 1.94 eV, at a point near k = (−0.45, 0.33, 0.42). Spin–orbit coupling, which is left out, may narrow this gap. In our tests on 202 insulators with thallium, pooled over methods from PBE and r²SCAN to hybrids and G₀W₀, it took 0.15 eV off the gap in the median, and up to 1.0. Here k is in the reciprocal axes of the conventional cell."]}, "run_times": {"this_calculation": ["VASP, r²SCAN single point (20 atoms, 12 k-points, spin-polarised, light settings): 2.7 min on 16 vCPUs (Intel Xeon).", "VASP, r²SCAN single point (20 atoms, 12 k-points, spin-polarised, light settings): 6.8 min on 4 vCPUs (AMD EPYC).", "The learned potential PET-OMat, finite-difference Hessian to precondition DFT's relaxation, 3 runs (20 atoms): 13 to 15 s each on 4 vCPUs (AMD EPYC), summing to 41 s.", "VASP, r²SCAN relaxation, 3 runs (20 atoms): from 6.7 min (12 k-points, 5 steps) to 15 min (40 k-points, 3 steps) on 16 vCPUs, summing to 30 min.", "VASP, r²SCAN single point with band energies (20 atoms, 18 k-points, bands at 239 k-points): 41 min on 16 vCPUs (AMD EPYC).", "Together these used 20 vCPU-hours."]}}